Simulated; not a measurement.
{"formula": "AlPO4", "space_group": "C222_1", "property": "Seebeck coefficient against doping and temperature", "of": {"carriers": "electrons"}, "method": {"name": "Boltzmann equation at a constant relaxation time, on r²SCAN's bands with spin–orbit coupling", "program": "The DFT code and BoltzTraP2 26.3.1", "known_error": "In our only tests with gaps over 1 eV in r²SCAN, on three oxides and TiCoSb, whose gaps reach 2.2 eV, it fell short of all 14 measured coefficients, typically by a third."}, "notes": ["BoltzTraP2 interpolated the bands from 146 k-points that symmetry leaves distinct, and misses further points near the edges by about 1 meV.", "Each mass is that of one parabolic band with as many electrons and the same conductivity or Seebeck coefficient.", "The values without an axis are for grains of all orientations side by side.", "While one sign of carrier conducts, the coefficient depends on how the relaxation time changes with energy, and not on its length. The second set of values has scattering in proportion to the density of states, which in doped crystals missed measurements by more, nearly always falling short, and sometimes had the wrong sign.", "The highest power factor is sought among the dopings of 10¹⁷ to 10²¹ per cm³ that give the coefficient the carriers' own sign, and leave the Fermi level within 0.5 eV of the gap.", "Doping only moves the Fermi level in the static crystal's bands, which is crude at 10²¹ per cm³. Phonon drag and polarons are left out, and whether the crystal can be so doped or so heated isn't calculated.", "The remaining notes are on the crystal's structure and ground state.", "The gap in r²SCAN is typically 20 to 30% too narrow, by our tests."], "caution": "Some of these results are doubtful; see the notes after them.", "structure": {"cell": {"a": 7.096, "b": 7.111, "c": 6.996}, "sites": [["Al", "4a", 0.1974, 0, 0], ["P", "4b", 0, 0.3043, 0.25], ["O", "8c", 0.0541, 0.1828, 0.0784], ["O", "8c", 0.1662, 0.4286, 0.3067]], "relaxed_in": "r²SCAN", "starting_structure": "a calculated one from the Materials Project"}, "values": {"net_doping_per_cm3": [1e+18, 1e+19, 1e+20, 1e+21], "seebeck_coefficient_microvolt_per_K": {"300 K": [-416, -224, -74, null], "600 K": [-506, -310, -133, null], "900 K": [-559, -362, -176, null]}, "seebeck_coefficient_with_scattering_by_density_of_states_microvolt_per_K": {"300 K": [-367, -181, -50, null], "600 K": [-458, -264, -97, null], "900 K": [-511, -315, -135, null]}, "seebeck_coefficient_by_axis_microvolt_per_K": {"a": {"300 K": [-416, -224, -74, null], "600 K": [-506, -310, -133, null], "900 K": [-559, -362, -176, null]}, "b": {"300 K": [-416, -224, -74, null], "600 K": [-506, -310, -133, null], "900 K": [-559, -362, -176, null]}, "c": {"300 K": [-416, -224, -74, null], "600 K": [-506, -310, -133, null], "900 K": [-560, -362, -177, null]}}, "conductivity_over_relaxation_time_1e18_per_ohm_m_s": {"300 K": [0.051, 0.51, 5.0, null], "600 K": [0.05, 0.5, 4.9, null], "900 K": [0.049, 0.49, 4.8, null]}, "conductivity_over_relaxation_time_by_axis_1e18_per_ohm_m_s": {"a": {"300 K": [0.051, 0.51, 4.9, null], "600 K": [0.05, 0.5, 4.9, null], "900 K": [0.049, 0.49, 4.8, null]}, "b": {"300 K": [0.051, 0.5, 4.9, null], "600 K": [0.05, 0.5, 4.9, null], "900 K": [0.049, 0.49, 4.8, null]}, "c": {"300 K": [0.051, 0.51, 5.0, null], "600 K": [0.051, 0.5, 5.0, null], "900 K": [0.05, 0.5, 4.9, null]}}, "fermi_level_above_the_conduction_band_bottom_eV": {"300 K": [-0.06, 0.01, 0.14, null], "600 K": [-0.17, -0.05, 0.12, null], "900 K": [-0.31, -0.13, 0.1, null]}, "conductivity_mass_in_electron_masses": {"300 K": [0.55, 0.56, 0.57, null], "600 K": [0.56, 0.56, 0.58, null], "900 K": [0.57, 0.57, 0.58, null]}, "seebeck_mass_in_electron_masses": {"300 K": [0.55, 0.55, 0.55, null], "600 K": [0.55, 0.55, 0.55, null], "900 K": [0.55, 0.55, 0.56, null]}, "highest_power_factor_over_relaxation_time_1e10_W_per_m_K2_s": {"300 K": 3.1, "600 K": 8.6, "900 K": 16}, "doping_at_that_power_factor_per_cm3": {"300 K": 4e+19, "600 K": 1e+20, "900 K": 2e+20}, "seebeck_coefficient_at_that_power_factor_microvolt_per_K": {"300 K": -129, "600 K": -130, "900 K": -131}, "gap_of_these_bands_eV": 6.31}, "ground_state": {"method": "r²SCAN", "program": "dft", "energy_above_hull_meV_per_atom": 8, "magnetic_order": "none"}, "notes_on_the_results": {"notes": ["The bands have a gap of 6.31 eV, against a gap of 6.31 eV without spin–orbit coupling.", "Within 0.3 eV of their bottom, the conduction bands have minima at Γ (one valley).", "A null Seebeck coefficient at one doping is where the Fermi level would lie over 0.5 eV beyond the gap, which wasn't calculated.", "The remaining notes are on the crystal's structure and ground state.", "The crystal lies 8 meV per atom above another structure of this formula, a measured one (COD 9010367) in space group P3_121."]}, "run_times": {"this_property": ["r²SCAN+SOC single point with band energies, 3 runs (12 atoms, 72 k-points): from 16 s (bands at 27 k-points) to 30 s (bands at 93 k-points) on 16 vCPUs (Intel Xeon), summing to 68 s.", "BoltzTraP2, band interpolation and Boltzmann transport (12 atoms, 14 bands, 146 irreducible k-points): 5 s on 4 vCPUs (AMD EPYC).", "BoltzTraP2, band interpolation and search for valleys (12 atoms, 14 bands, 146 irreducible k-points): 2 s on 4 vCPUs (AMD EPYC).", "Together these used 19 vCPU-minutes."]}}